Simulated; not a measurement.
{"formula": "SrPd2Ge2", "space_group": "P4/nmm", "property": "Bader charges", "method": {"name": "r²SCAN, with Bader's analysis of the density", "program": "our DFT code", "known_error": "In our tests on over 100 crystals, our DFT code's and VASP's mean charges of an element differed by 0.01 e in the median, and by about 0.3 e at most, in perchlorates, where our DFT code's match a calculation with all the electrons."}, "notes": ["Sites are numbered by element in the order of the structure's list, and are given only where an element's atoms differ by 0.05 e or more.", "A Bader charge is not an oxidation state: in a salt it's usually smaller, and in an alloy it also counts how the atoms share the space.", "Our own script averages the atoms' charges, and gives any maximum of the density on a bond between two like atoms of a non-metal or metalloid to those atoms.", "Electrons between the atoms, as in an electride, count as an atom's unless the density has a maximum there."], "caution": "The crystal's structure or ground state is in some doubt; see the notes after the results.", "values": {"mean_charges_e": {"Sr": 1.41, "Pd": -0.69, "Ge": -0.02}, "charges_of_unlike_sites_e": {"Pd1": -0.58, "Pd2": -0.79}, "mean_basin_volumes_Å3": {"Sr": 18.1, "Pd": 21.4, "Ge": 19.0}}, "structure": {"origin_choice": 2, "cell": {"a": 4.402, "c": 10.221}, "sites": [["Sr", "2c", 0.25, 0.25, 0.2534], ["Pd", "2a", 0.75, 0.25, 0], ["Pd", "2c", 0.25, 0.25, 0.6275], ["Ge", "2b", 0.75, 0.25, 0.5], ["Ge", "2c", 0.25, 0.25, 0.8775]], "relaxed_in": "r²SCAN", "starting_structure": "a calculated one from the Alexandria database"}, "ground_state": {"method": "r²SCAN", "program": "our DFT code", "energy_above_hull_meV_per_atom": 21, "magnetic_order": "none"}, "notes_on_the_results": {"notes": ["The remaining notes are on the crystal's structure and ground state.", "The crystal lies 21 meV per atom above another structure of this formula, one from the Materials Project in space group I4/mmm."]}, "run_times": {"this_property": ["Our DFT code, r²SCAN single point with Bader charges (10 atoms, 432 k-points): 27 s on 4 vCPUs (AMD EPYC)."]}}